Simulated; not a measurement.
{"formula": "ScGaSn2", "space_group": "P4/mmm", "property": "orbital make-up of the electronic states", "method": {"name": "r²SCAN, with Löwdin's projections of the states", "program": "our DFT code", "known_error": "In our tests on 61 crystals, our DFT code and VASP agreed within 0.05 eV on a centre and 1 point on a share nine times in ten, but another choice of orbitals often changes a share by 10 to 60% of itself, and typically moves a centre by 0.1 eV, or by 0.3 for an early metal's d and 0.7 for a metal's p."}, "notes": ["Our DFT code projects the states on free atoms' orbitals, made orthogonal by Löwdin's method, and our own script averages over energy, so counts and shares are approximate.", "A shell's centre is the mean energy of the middle 80% of its filled states, over all its element's atoms, and its marks are the means around their 10% and 90% points. Its count includes its share of the bonds, so a formally empty shell has one too.", "Energies are from the Fermi level, and states are counted down to −17 eV. A shell may have gaps between its marks, so its centre is a mean and needn't be a level. Weight in a distant band can pull a mark far out, and the centre too.", "Densities of states are of both spins, and are converged to about 5%, except beside narrow peaks and in dips. Those at the Fermi level are averaged over about 0.1 eV, so beside a steep edge they take in its tail.", "The rest of the states lies in shells that aren't named, such as most elements' outer s, or in no orbital, as between the atoms. Most metals' empty p shells aren't projected on, so their neighbours' counts and shares take in part of that weight.", "The d shell of Sc is wide enough to take in part of the neighbours' states, so its weight in the filled states and at the Fermi level can be too high.", "These states are calculated without spin–orbit coupling, which would split Sn 5p.", "The remaining notes are on the crystal's structure and ground state.", "r²SCAN puts grey tin, the reference for Sn, about 0.1 eV per atom too far below white tin, the metal (against the real difference in Mehl et al., arXiv:2010.07168). So a metal's formation energy can be about 0.1 eV too high for each Sn atom, as our fit to measured intermetallics also finds, with a wide scatter. That changes its energy above the hull only where elemental Sn is a competing phase."], "structure": {"cell": {"a": 4.406, "c": 4.53}, "sites": [["Sc", "1a", 0, 0, 0], ["Ga", "1c", 0.5, 0.5, 0], ["Sn", "2e", 0, 0.5, 0.5]], "relaxed_in": "r²SCAN", "starting_structure": "a calculated one from the Alexandria database"}, "values": {"filled_shells": {"Sc 3d": {"electrons_per_atom": 1.9, "centre_eV": -2.17, "lower_mark_eV": -6.3, "upper_mark_eV": -0.3}, "Ga 4s": {"electrons_per_atom": 1.4, "centre_eV": -5.49, "lower_mark_eV": -9.4, "upper_mark_eV": -1.0}, "Ga 4p": {"electrons_per_atom": 2.0, "centre_eV": -3.74, "lower_mark_eV": -9.1, "upper_mark_eV": -0.8}, "Sn 5s": {"electrons_per_atom": 1.4, "centre_eV": -7.23, "lower_mark_eV": -10.5, "upper_mark_eV": -2.0}, "Sn 5p": {"electrons_per_atom": 2.6, "centre_eV": -3.6, "lower_mark_eV": -8.2, "upper_mark_eV": -0.8}}, "states_at_the_fermi_level_per_eV_per_atom": 0.43, "mean_states_per_eV_per_atom_in_ranges_from_the_fermi_level": {"−1.5 to 0 eV": 0.47, "−0.3 to 0 eV": 0.45, "0 to 0.3 eV": 0.31, "0 to 1.5 eV": 0.72}, "shares_at_the_fermi_level_percent": {"Sc 3d": 35, "Sn 5p": 34, "Ga 4p": 12, "Sn 5s": 9, "Ga 4s": 5, "the rest": 5}, "states_at_the_fermi_level_per_eV_per_atom_of_its_element": {"Sc 3d": 0.6, "Ga 4s": 0.082, "Ga 4p": 0.21, "Sn 5s": 0.081, "Sn 5p": 0.29}}, "ground_state": {"method": "r²SCAN", "program": "our DFT code", "energy_above_hull_meV_per_atom": 123, "magnetic_order": "none"}, "notes_on_the_results": {"notes": ["Within 1.5 eV of the Fermi level the density of states, per eV and atom and averaged over about 0.1 eV, is highest (1.43) at +1.40 eV. Within 1.5 eV of the Fermi level it is lowest (0.30) at +0.20 eV."]}, "run_times": {"this_property": ["Our DFT code, r²SCAN single point with density of states (4 atoms, 8×8×8 k-mesh, 15×15×15 k-mesh for the density of states): 19 s on 4 vCPUs (AMD EPYC)."]}}